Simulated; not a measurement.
{"step": "SiICH3* → CH3* + SiI*", "face": "Mo(110)", "about": "Part of a network of reactions for the thermal atomic layer deposition of Mo on itself. The slab was cut from the crystal at rev-vdW-DF2's lattice (a = 3.149 Å), and is 6.7 Å thick, with its lowest 50% of atoms held. In rev-vdW-DF2's tests of this slab with Cl, CO and an adatom, a finer k-mesh than the energies' moved an energy of adsorption by up to 0.03 eV (1.5%), a wider cell (where the site was the same) by 0.02 eV (0.8%), and more held layers by 0.02 eV (0.9%), where the percentages are of those energies' mean size. ", "method": "Plane-wave PAW DFT in our DFT code. rev-vdW-DF2 made the structures and vibrations, from starts that learned potentials proposed, and r²SCAN+rVV10, optB88-vdW and RPBE are single points on those structures. optB88-vdW is close kin to rev-vdW-DF2, so their agreement shows little, and RPBE has no dispersion, so it binds large fragments too weakly. A star marks what is adsorbed. Each fragment is alone in its cell on a clean face, where a film that grows is crowded and rough. Energies are electronic, with no zero-point energy unless they say so. The slab is Mo64, with its lowest 32 atoms held, in a cell of 1.12 nm² by 25 Å, with a dipole correction. Its k-mesh is 2×2 shifted for structures and 3×3 for energies, which are extrapolated from a Gaussian smearing of 0.2 eV. Each energy had a search for lower electronic states. rev-vdW-DF2's also tested for a magnet, and the other methods have spin only where it found one. Wavenumbers are with the slab held still, so by the reduced mass the stretch of a bond to one of its atoms is too low, by up to about half where that atom is much the lighter. Reactants and products are each at their lowest found, and apart, from runs that aren't among those timed here. Atoms count as bonded within 1.22 times the sum of their covalent radii plus 0.1 Å, and hollows of different stacking aren't told apart.", "search": "The learned potential PET-MAD began 18 scans and 40 guesses with the bonds half made, and refined the lowest, which it also tried at 24 other places. Another learned potential climbed from 32 copies of the lowest tops. DFT tried 1 of the lowest paths, and a lower one may exist. Moves between sites and conformers are taken to be faster than the step. One calculator jumped between all these structures, which is the likely cause of any warning on its trajectory's energy.", "known_errors": ["Against 15 barriers of small molecules on Ru, Rh, Ir and NiAl, derived from measurements (three are those of functionals that match molecular beams, one of them RPBE), the mean absolute error was 0.41 eV (46% of the mean size) in rev-vdW-DF2, 0.50 (55%) in r²SCAN+rVV10, 0.35 (39%) in optB88-vdW and 0.16 (18%) in RPBE. On average rev-vdW-DF2 put the 7 from the gas 0.56 eV (77%) too low, the 5 splittings on the surface 0.29 eV (31%) too low and the 3 recombinations 0.28 eV (22%) too high. In rev-vdW-DF2, 29 differences between them of over 0.2 eV (0.87 on average) were 58% off, and 86% had the right sign. So rev-vdW-DF2 missed our pass mark (0.2 eV and 25%, with differences under 50% off and 85% right in sign). RPBE met it. Trends between faces are barely tested. No measured case had a halogen, a precursor or a large ligand, or was on Mo or a silicide.", "A random 162 steps were searched again on PET-MAD alone, about three times as hard and from another seed. In rev-vdW-DF2 its top was over 0.1 eV lower (about 14% of a typical barrier) in 24, and that much higher in 11. Only 10 of the lower ones were converged saddles that lead to the products, and those were at most 0.5 eV lower.", "As a test of the program alone, VASP made r²SCAN+rVV10 single points on the same structures for 1099 steps of smaller fragments without spin. Its barriers differed from our DFT code's by a mean 0.004 eV (0.6% of their mean size), and by at most 0.03."], "outcome": "On the lowest proposed path DFT couldn't converge this step's saddle, so the barrier is only an estimate, which may be too high or too low. The top is no stationary point: DFT relaxed it with its reacting coordinates held where PET-MAD's path was highest, and with springs on any other bond within the adsorbate that was about to part. ", "in_rev-vdW-DF2": {"apart": {"CH3*": "C to 3 Mo", "SiI*": "Si to 4 Mo"}, "at_the_top": {"bonds_to_the_slab_Å": {"C1–Mo(s)": [2.31, 2.4, 2.41], "H3–Mo(s)": [1.98], "H4–Mo(s)": [2.06], "Si5–Mo(s)": [2.44, 2.45, 2.71, 2.91]}, "own_bonds_Å": {"C1–H2": 1.1, "C1–H3": 1.2, "C1–H4": 1.18, "C1–Si5": 2.43, "Si5–I6": 2.5}, "bader_charge_e": -0.8, "bader_charges_e": {"C1": -0.6, "H2": 0.08, "H3": -0.04, "H4": -0.03, "Si5": 0.23, "I6": -0.44}, "work_function_eV": {"clean": 4.84, "with_it": 4.81}, "d_band_centre_of_the_bonded_atoms_when_clean_eV": -0.21, "largest_move_of_a_slab_atom_Å": 0.14, "wavenumbers_cm-1": "135i 22 39 105 153 221 248 299 395 430 654 819 1098 1348 1538 1998 2152 2945", "structure_Å": "C1 0.00 0.00 1.76; H2 -0.14 0.29 2.81; H3 -0.39 -1.12 1.93; H4 1.15 -0.24 1.77; Si5 -0.39 2.40 1.81; I6 -0.32 2.50 4.31; Mo(s) -1.25 0.93 0.05; Mo(s) -0.26 -1.63 0.02; Mo(s) 1.50 0.95 0.13; Mo(s) -2.13 3.54 0.08; Mo(s) 0.68 3.60 -0.02"}}, "notes": ["SiICH3* has no energy, as it relaxed to SiCH3* + I*."], "run_times": ["a search for a fragment's poses with the learned potential PET-MAD (70 atoms): 314 s on 16 vCPUs (AMD EPYC).", "a search for a step's saddles with the learned potential PET-MAD (70 atoms): 1,090 s on 16 vCPUs (Intel Xeon).", "rev-vdW-DF2 search for a saddle and its ends in our DFT code, with the learned potential PET-MAD choosing the steps (70 atoms): 1,629 s on 16 vCPUs (AMD EPYC).", "rev-vdW-DF2 relaxation of a slab in our DFT code (64 atoms): 29 s on 16 vCPUs (AMD EPYC).", "rev-vdW-DF2 single point on a slab in our DFT code, with a search for lower electronic states, 3 runs (64 to 70 atoms): 20 to 496 s each on 16 vCPUs (AMD EPYC, Intel Xeon).", "r²SCAN+rVV10 single point on a slab in our DFT code, with a search for lower electronic states, 2 runs (64 to 70 atoms): 166 to 331 s each on 16 vCPUs (AMD EPYC, Intel Xeon).", "optB88-vdW single point on a slab in our DFT code, with a search for lower electronic states, 2 runs (64 to 70 atoms): 41 to 56 s each on 16 vCPUs (AMD EPYC).", "RPBE single point on a slab in our DFT code, with a search for lower electronic states, 2 runs (64 to 70 atoms): 45 to 90 s each on 16 vCPUs (AMD EPYC, Intel Xeon).", "searches for saddles and their ends with a learned potential, and not DFT (70 atoms): 28 s on one shared H100.", "rev-vdW-DF2 force constants of an adsorbate by finite differences in our DFT code (70 atoms): 494 s on 16 vCPUs (AMD EPYC)."]}